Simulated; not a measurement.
{"formula": "Ca2MgAg4Al3", "space_group": "P-4m2", "property": "Bader charges", "method": {"name": "r²SCAN, with Bader's analysis of the density", "program": "our DFT code", "known_error": "In our tests on over 100 crystals, our DFT code's and VASP's mean charges of an element differed by 0.01 e in the median, and by about 0.3 e at most, in perchlorates, where our DFT code's match a calculation with all the electrons."}, "notes": ["Sites are numbered by element in the order of the structure's list, and are given only where an element's atoms differ by 0.05 e or more.", "A Bader charge is not an oxidation state: in a salt it's usually smaller, and in an alloy it also counts how the atoms share the space.", "Our own script averages the atoms' charges, and gives any maximum of the density on a bond between two like atoms of a non-metal or metalloid to those atoms.", "Electrons between the atoms, as in an electride, count as an atom's unless the density has a maximum there."], "values": {"mean_charges_e": {"Ca": 1.42, "Mg": 1.45, "Ag": -1.69, "Al": 0.82}, "charges_of_unlike_sites_e": {"Ag1": -1.34, "Ag2": -1.3, "Ag3": -2.06, "Al1": 0.48, "Al2": 0.99}, "mean_basin_volumes_Å3": {"Ca": 15.2, "Mg": 7.6, "Ag": 31.9, "Al": 16.0}}, "structure": {"cell": {"a": 4.41, "c": 10.982}, "sites": [["Ca", "2g", 0, 0.5, 0.2604], ["Mg", "1a", 0, 0, 0], ["Ag", "1c", 0.5, 0.5, 0.5], ["Ag", "1d", 0, 0, 0.5], ["Ag", "2g", 0, 0.5, 0.8577], ["Al", "1b", 0.5, 0.5, 0], ["Al", "2g", 0, 0.5, 0.6262]], "relaxed_in": "r²SCAN", "starting_structure": "a calculated one from the Alexandria database"}, "ground_state": {"method": "r²SCAN", "program": "our DFT code", "energy_above_hull_meV_per_atom": 63, "magnetic_order": "none"}, "run_times": {"this_property": ["Our DFT code, r²SCAN single point with Bader charges (10 atoms, 384 k-points): 29 s on 4 vCPUs (AMD EPYC)."]}}